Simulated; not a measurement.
{"property": "XPS core-level shifts at a defect", "host": "wurtzite BeO", "formula": "BeO", "space_group": "P6_3mc", "defect": "an interstitial H", "symbol": "H_i(+1)", "charge": 1, "series": ["Core-level shifts of the host's atoms around an interstitial guest in wurtzite BeO"], "method": "Every value is calculated by DFT, and not measured, in the plane-wave PAW program VASP 6.6.1. The cell has 224 sites, on a lattice from r²SCAN in our DFT code, with one mean-value k-point, a cutoff of 410 eV and the PAW files Be_GW, H and O. The start is the lowest state of this charge in an earlier search of many sites, shapes and spins, in r²SCAN and HSE06. Its relaxation is in the meta-GGA r²SCAN, as a closed shell. That state's bonds, charges and core levels are used to choose at most three atoms, within 5.5 Å of the defect. On that structure, r²SCAN, the screened hybrid HSE06 and the GGA PBEsol give each one's binding energy as the difference of two total energies (ΔSCF), without and with a whole core hole. Its electron leaves the cell, the valence electrons relax, and the atoms and the other core electrons are held. The hole has no spin, and there is no spin–orbit coupling. Such an energy holds a constant of the PAW file, so only its shift is given, from a reference in the same supercell. Our own code aligns each cell with the perfect one by its far atoms' core levels, and takes out the potential of a charged defect's images, as Kumagai and Oba's point charges (Phys. Rev. B 89, 195205) in the crystal's calculated static permittivity. Bader charges are from critic2, with the smooth valence density summed in the whole density's basins, so they can differ from all-electron ones. The warm-ups start from neutral atoms' density, which in a charged cell draws a harmless warning from VASP's mixer (BRMIX).", "definitions": "A positive shift is to a higher binding energy. It's that between two peaks of one sample, with one Fermi level, in the limit of few defects. A defect that moves the Fermi level also moves all the peaks together, which isn't counted. A charged defect's own potential is counted, with no screening by free carriers or by a nearby defect of the other sign. The initial-state part is from the Kohn–Sham core level in the ground state, and the screening part is the rest, which is negative where the electrons screen the hole better than at the reference. The final state is the one that an SCF with a closed shell reached, and there are no satellites, widths or intensities. Few atoms lie beside a dilute defect, so a shift doesn't show that its peak could be seen. A small v is a vacancy.", "lab_check": "This method missed its lab check, whose mark was a mean miss of 25%. On 36 shifts of a host's atom with one or two known bonds changed, r²SCAN's mean miss was 0.63 eV, or 56% of the measured shifts' mean size (59% in HSE06 and 52% in PBEsol). Of the 34 that were measured at 0.3 eV or more, it gave 33 the right sign and 1 almost no shift, but it gave the smaller shift of Si–H in silicon the wrong sign. All are lines of O, C, Si, Ge or As, so no metal's line was checked, and none was measured at a lone defect in a bulk crystal. They are of the same bond at a surface, at an interface or in a film, where its strain, screening and charge differ. Our shift was too large in 13 of the 14 where our defect was charged (mostly O–H), and too small in 15 of the 22 where it was neutral. On 6 shifts between two forms of a guest, mostly in heavily doped or implanted samples, r²SCAN's mean miss was 2.55 eV (89%), with every sign right. Most of that miss is from two shifts in SiO₂ between forms of opposite charge, which it made about 2.5 times too large.", "known_error": "In our tests in r²SCAN, a cell about twice as large moved 35 shifts at 16 charged defects by a mean 0.02 eV (1.5% of their mean size) and at most 0.08, and 12 shifts at 6 neutral ones by a mean 0.04 eV (6%) and at most 0.15, at a deep defect in silicon. A cutoff of 600 eV with harder PAW files for the light elements moved 20 shifts by a mean 0.01 eV (0.7%). Like atoms' core levels in the perfect cells differ by up to 0.04 eV, and mostly by under 0.01, so a shift of under 0.1 eV means little. Searching 61 defects again, with three times the random moves, found a lower state at 7 of their 183 stable charges (4%).", "notes": ["H has no core level.", "For Be 1s, r²SCAN's initial-state shifts are rough, and so are its screening parts. The whole shifts aren't affected."], "lines": [{"line": "Be 1s", "atom": "Be3", "which": "the Be whose bonds the defect changes most, or one of several such, which is on or near a site of its own, 1.8 Å from the nearest part of the defect", "neighbours_in_r²SCAN": "4 O at 1.59 to 1.72 Å and 3 Be at 2.16 Å", "Bader_charge_in_r²SCAN_e": 1.71, "against": "the line of Be in the perfect crystal", "shift_eV": {"r²SCAN": 1.13, "HSE06": 1.12, "PBEsol": 1.1}, "agreement_between_methods": "The three methods agree on the sign. They span 0.03 eV, or 3% of their mean size.", "alignment_and_images_included_in_r²SCAN_eV": 0.5, "reference_sites_in_r²SCAN": [{"neighbours": "4 O at 1.64 to 1.65 Å", "Bader_charge_e": 1.72}]}, {"line": "O 1s", "atom": "O2", "which": "an O that is bonded to H, and is on or near a site of its own, 1.0 Å from the nearest part of the defect", "neighbours_in_r²SCAN": "1 H at 0.96 Å and 3 Be at 1.68 Å", "Bader_charge_in_r²SCAN_e": -1.54, "against": "the line of O in the perfect crystal", "shift_eV": {"r²SCAN": 2.51, "HSE06": 2.51, "PBEsol": 2.34}, "agreement_between_methods": "The three methods agree on the sign. They span 0.17 eV, or 7% of their mean size.", "parts_in_r²SCAN_eV": {"initial_state": 2.22, "screening": 0.29}, "alignment_and_images_included_in_r²SCAN_eV": 0.5, "reference_sites_in_r²SCAN": [{"neighbours": "4 Be at 1.64 to 1.65 Å", "Bader_charge_e": -1.72}]}], "structure_in_r²SCAN": {"shape": "One H lies between the sites, with 1 O at 0.96 Å. Of the host's other atoms, these have drawn together: Be–Be from 2.68 to 2.16 Å, O–Be from 2.72 to 1.72 Å, Be–Be from 2.68 to 2.16 Å and Be–Be from 2.68 to 2.16 Å. Of the host's other atoms, these have drawn apart: Be–O from 1.65 to 2.74 Å.", "largest_force_eV_per_Å": 0.03, "triplet_above_the_closed_shell_at_this_structure_and_k_point_eV": 8.73, "nearest_and_most_shifted_atoms": {"columns": "atom, x, y and z (Å from the defect's middle), Bader charge (e), and initial-state shift (eV; Be 1s and O 1s) from its own site in the perfect crystal, or for one of the defect's own atoms from its reference", "rows": ["H1 0.000 0.000 0.000 +0.63 –", "O2 0.000 -0.001 0.960 -1.54 +2.22", "Be4 1.412 0.815 1.371 +1.72 +0.69", "Be5 -1.413 0.815 1.371 +1.72 +0.69", "Be6 0.000 -1.632 1.370 +1.72 +0.68", "O7 1.351 0.780 -1.474 -1.71 +0.93", "O8 -1.351 0.780 -1.474 -1.72 +0.93", "O9 0.000 -1.561 -1.474 -1.72 +0.93", "O10 2.679 0.005 0.764 -1.72 +0.60", "O11 -1.344 2.318 0.765 -1.72 +0.59", "O12 -2.680 0.004 0.764 -1.72 +0.59", "O13 1.344 2.318 0.765 -1.72 +0.59", "O14 1.335 -2.325 0.763 -1.72 +0.59", "O15 -1.335 -2.325 0.763 -1.72 +0.59", "Be16 1.341 2.336 -0.889 +1.72 +0.62", "O17 -0.001 0.000 -3.502 -1.74 +1.46", "Be18 0.000 -1.677 -3.142 +1.72 +0.88", "Be19 0.000 0.000 -5.284 +1.73 +0.92"]}, "primitive_cell_Å": ["2.6907 0.0000 0.0000", "-1.3454 2.3303 0.0000", "0.0000 0.0000 4.3706"], "supercell_matrix": [[-3, -5, 1], [-5, -3, -1], [4, 1, -2]], "nearest_image_Å": 12.5}, "run_times": ["r²SCAN relaxation in VASP, with core levels and a triplet's single point (225 atoms): 566 s on 16 vCPUs (AMD EPYC).", "r²SCAN relaxation of the perfect cell in VASP, with core levels (224 atoms): 248 s on 16 vCPUs (AMD EPYC).", "r²SCAN single point in VASP, and its Bader charges in critic2, 2 runs (224 to 225 atoms): 172 to 473 s each on 16 vCPUs (AMD EPYC).", "r²SCAN single points without a core hole and with each, in VASP, from a semilocal warm-up, 3 runs (224 to 225 atoms): 400 to 770 s each on 16 vCPUs (AMD EPYC).", "HSE06 single point without a core hole, in VASP, from a semilocal warm-up, 2 runs (224 to 225 atoms): 874 to 876 s each on 16 vCPUs (Intel Xeon).", "HSE06 single point with a core hole, in VASP, from a semilocal warm-up, 4 runs (224 to 225 atoms): 675 to 1,099 s each on 16 vCPUs (AMD EPYC, Intel Xeon).", "PBEsol single points without a core hole and with each, in VASP, from a semilocal warm-up, 3 runs (224 to 225 atoms): 211 to 481 s each on 16 vCPUs (AMD EPYC).", "PBEsol single point without a core hole, in VASP, from a semilocal warm-up (224 atoms): 63 s on 16 vCPUs (AMD EPYC)."]}